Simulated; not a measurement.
{"formula": "CaLa2Te3", "space_group": "P-3m1", "property": "orbital make-up of the electronic states", "method": {"name": "r²SCAN+rVV10, with Löwdin's projections of the states", "program": "our DFT code", "known_error": "In our tests on 61 crystals, our DFT code and VASP agreed within 0.05 eV on a centre and 1 point on a share nine times in ten, but another choice of orbitals often changes a share by 10 to 60% of itself, and typically moves a centre by 0.1 eV, or by 0.3 for an early metal's d and 0.7 for a metal's p."}, "notes": ["Our DFT code projects the states on free atoms' orbitals, made orthogonal by Löwdin's method, and our own script averages over energy, so counts and shares are approximate.", "A shell's centre is the mean energy of the middle 80% of its filled states, over all its element's atoms, and its marks are the means around their 10% and 90% points. Its count includes its share of the bonds, so a formally empty shell has one too.", "Energies are from the Fermi level, and states are counted down to −12 eV, or −17 for La 5d, Te 5s and Te 5p. A shell may have gaps between its marks, so its centre is a mean and needn't be a level. Weight in a distant band can pull a mark far out, and the centre too.", "Densities of states are of both spins, and are converged to about 5%, except beside narrow peaks and in dips. Those at the Fermi level are averaged over about 0.1 eV, so beside a steep edge they take in its tail.", "The rest of the states lies in shells that aren't named, such as most elements' outer s, or in no orbital, as between the atoms. Most metals' empty p shells aren't projected on, so their neighbours' counts and shares take in part of that weight.", "The empty d shell of Ca is projected on for the shares, and not for the counts.", "The d shells of Ca and La are wide enough to take in part of the neighbours' states, so their weight in the filled states and at the Fermi level can be too high.", "The f shell of La is empty in the free atom, so its count is mixed in from other states, and its weight in the filled states and at the Fermi level depends much on the projection.", "These states are calculated without spin–orbit coupling, which would split Te 5p."], "structure": {"cell": {"a": 4.535, "c": 11.176}, "sites": [["Ca", "1a", 0, 0, 0], ["La", "2d", "1/3", "2/3", 0.3387], ["Te", "1b", 0, 0, 0.5], ["Te", "2d", "1/3", "2/3", 0.8403]], "relaxed_in": "r²SCAN+rVV10", "starting_structure": "a calculated one from the Open Quantum Materials Database"}, "values": {"filled_shells": {"La 5d": {"electrons_per_atom": 2.2, "centre_eV": null, "lower_mark_eV": null, "upper_mark_eV": -0.3}, "La 4f": {"electrons_per_atom": 0.2, "centre_eV": -2.19, "lower_mark_eV": -4.3, "upper_mark_eV": -0.1}, "Te 5s": {"electrons_per_atom": 1.7, "centre_eV": -12.25, "lower_mark_eV": -12.5, "upper_mark_eV": -12.0}, "Te 5p": {"electrons_per_atom": 4.7, "centre_eV": -3.94, "lower_mark_eV": -5.0, "upper_mark_eV": -3.1}}, "states_at_the_fermi_level_per_eV_per_atom": 0.47, "mean_states_per_eV_per_atom_in_ranges_from_the_fermi_level": {"−1.5 to 0 eV": 0.22, "−0.3 to 0 eV": 0.3, "0 to 0.3 eV": 0.66, "0 to 1.5 eV": 2.72}, "shares_at_the_fermi_level_percent": {"La 5d": 65, "La 4f": 15, "Ca 3d": 8, "Te 5p": 5, "the rest": 7}, "states_at_the_fermi_level_per_eV_per_atom_of_its_element": {"Ca 3d": 0.22, "La 5d": 0.92, "La 4f": 0.21, "Te 5s": 0.002, "Te 5p": 0.046}}, "ground_state": {"method": "r²SCAN+rVV10", "program": "our DFT code", "energy_above_hull_meV_per_atom": 16, "magnetic_order": "none"}, "notes_on_the_results": {"notes": ["Part of La 5d lies far down, among the s bands, which pull its lower mark down to −8.6 eV, and can pull its centre too, which comes out at −3.08 eV, so neither is given as a value.", "Within 1.5 eV of the Fermi level the density of states, per eV and atom and averaged over about 0.1 eV, is highest (8.98) at +1.35 eV. Unaveraged, it is under 0.002, as in a gap or a very light band, from about −2.45 to −1.40 eV."]}, "run_times": {"this_property": ["Our DFT code, r²SCAN+rVV10 single point with density of states, 2 runs (6 atoms, 324 k-points, 1,734-point k-mesh for the density of states): 16 to 17 s each on 16 vCPUs (AMD EPYC).", "Of these, the runs added for the analysis of the shells (methods run: r²SCAN+rVV10) used 4.5 vCPU-minutes.", "Of these, the runs added for the analysis of the Fermi level (methods run: r²SCAN+rVV10) used 4.3 vCPU-minutes.", "A calculation may also rest on runs that weren't added for it."]}}